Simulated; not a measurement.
{"formula": "ThO2", "space_group": "Fm-3m", "property": "relaxed structure and ground state", "method": {"name": "PBE", "program": "VASP 6.6.1", "in_general": "The crystal is relaxed with density functional theory in VASP, a plane-wave PAW code, using PBE, a GGA functional, with spin. DFT starts from a learned potential's guess (PET-MAD or PET-OMat) where that lies near the starting structure, and from the starting structure too where the guess goes far. A few collinear magnetic orders are tried wherever a moment survives, and the relaxation keeps the starting symmetry unless such an order lowers it. All this is at 0 K, for perfectly ordered crystals, without zero-point energy, spin–orbit coupling, a Hubbard U or long-range dispersion forces. VASP gives the energies, forces and stresses, and our own optimiser moves the atoms and the cell, with the stress corrected for the finite cutoff."}, "notes": ["Thorium has no stable isotope, so this crystal is radioactive."], "structure": {"cell": {"a": 5.62}, "sites": [["Th", "4a", 0, 0, 0], ["O", "8c", 0.25, 0.25, 0.25]], "relaxed_in": "PBE", "starting_structure": "a measured one from the Crystallography Open Database", "before_relaxation": {"space_group": "Fm-3m", "cell": {"a": 5.592}, "sites": [["Th", "4a", 0, 0, 0], ["O", "8c", 0.25, 0.25, 0.25]]}}, "values": {"volume_Å3_per_atom": 14.79, "density_g_per_cm3": 9.88, "formation_energy_eV_per_atom": -3.876, "band_gap_eV": 4.47, "least_direct_gap_eV": 4.54, "magnetic_order": "none"}, "measured": ["Measured at an unlisted temperature: a = 5.592 Å (Hund and Dürrwächter, Zeitschrift für anorganische und allgemeine Chemie 265, 67, 1951; COD 1541590). The relaxed volume is 1.5% larger."], "notes_on_the_results": {"notes": ["Relaxed ThO₂: space group Fm-3m, 3 atoms in the primitive cell, 14.79 Å³ per atom, 9.88 g/cm³", "Neighbours: Th has 8 O at 2.43 Å [ThO₈ cube]. O has 4 Th at 2.43 Å. The shortest Th–Th distance is 3.97 Å.", "Formation energy: −3.876 eV per atom, from fcc Th (space group Fm-3m) and O₂ molecules.", "Magnetism: no moments survive from a start with parallel spins.", "Band gap (PBE): 4.47 eV, indirect, from a point near k = (0.52, 0.52, 0) to a point near k = (0.66, 0.66, 0). At their nearest, the two edges' k-points lie 0.22 Å⁻¹ apart. The least direct gap is 4.54 eV, at a point near k = (0.6, 0.6, 0). Here k is in the reciprocal axes of the conventional cell."]}, "run_times": {"this_calculation": ["VASP, PBE single point, 2 runs (3 atoms): 11 s (432 k-points) and 12 s (5×5×5 k-mesh, spin-polarised, light settings) on 16 vCPUs.", "The learned potential PET-OMat, finite-difference Hessian to precondition DFT's relaxation (3 atoms): 10 s on 4 vCPUs (AMD EPYC).", "VASP, PBE relaxation (3 atoms, 5×5×5 k-mesh, 2 steps): 13 s on 16 vCPUs (AMD EPYC).", "VASP, PBE single point with band energies (3 atoms, 6×6×6 k-mesh, bands at 125 k-points): 14 s on 16 vCPUs (Intel Xeon).", "Together these used 14 vCPU-minutes."]}}